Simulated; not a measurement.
{"formula": "CaMg2Rh", "space_group": "Pnma", "property": "plasma frequency and Fermi velocity", "method": {"name": "r²SCAN", "program": "The DFT code and BoltzTraP2 26.3.1", "known_error": "In our tests on 28 metals, its plasma frequencies missed the measured ones by 13% in the median and were mostly too high, most of all in the magnets Fe and FeSn, at 1.7 and 2.6 times the measured."}, "notes": ["BoltzTraP2 interpolated the bands from 729 irreducible k-points. The sums over the Fermi surface are at 300 K, without spin–orbit coupling. The plasma frequency is Drude's, unscreened. All electrons are taken to have one mean free path λ, which isn't calculated. Correlations that make electrons heavier are left out."], "structure": {"cell": {"a": 7.838, "b": 7.835, "c": 5.68}, "sites": [["Ca", "4c", 0.0343, 0.25, 0.0973], ["Mg", "8d", 0.1652, 0.0578, 0.6043], ["Rh", "4c", 0.3728, 0.25, 0.8809]], "relaxed_in": "r²SCAN", "starting_structure": "a calculated one from the Materials Cloud three-dimensional crystals database, as copied in the data set Massive Atomic Diversity"}, "values": {"plasma_frequency_eV": 3.71, "rms_fermi_velocity_1e5_m_per_s": 4.88, "resistivity_times_mean_free_path_1e-16_ohm_m2": 18.6, "lowest_plasma_frequency_eV": 3.4, "highest_plasma_frequency_eV": 4.18, "resistivity_times_mean_free_path_along_best_axis_1e-16_ohm_m2": 15.6, "resistivity_times_mean_free_path_along_worst_axis_1e-16_ohm_m2": 20.7}, "ground_state": {"method": "r²SCAN", "program": "dft", "energy_above_hull_meV_per_atom": 0, "magnetic_order": "none"}, "notes_on_the_results": {"notes": ["The plasma frequency is 4.18 eV along b, 3.50 along a and 3.40 along c, with a root mean square of 3.71. On their own k-mesh, these sums have 0.48 states per eV and atom at the Fermi level.", "The resistivity times λ is 15.6 × 10⁻¹⁶ Ω m² along b, 20.6 along c and 20.7 along a, with a harmonic mean of 18.6."]}, "run_times": {"this_property": ["r²SCAN single point with band energies, 7 runs (16 atoms, 128 k-points): from 13 s (bands at 45 k-points) to 57 s (bands at 729 k-points) on 16 vCPUs (AMD EPYC), summing to 3.0 min.", "BoltzTraP2, band interpolation and Boltzmann transport, 4 runs (16 atoms): from 4 s (7 bands, 45 irreducible k-points) to 6 s (8 bands, 729 irreducible k-points) on 4 vCPUs (AMD EPYC), summing to 18 s.", "Together these used 50 vCPU-minutes."]}}